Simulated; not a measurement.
{"formula": "Pd2PtZn6", "space_group": "C2/c", "property": "electric field gradients and quadrupole couplings", "method": {"name": "r²SCAN", "program": "dft", "known_error": "These runs use's own PAW data, which differ from the ground state's."}, "notes": ["The gradients are for atoms at rest. Vzz is the tensor's principal value of largest size. A coupling is the size of eQVzz/h, for the isotope's tabulated quadrupole moment Q (Stone, IAEA, INDC(NDS)-0833, 2021). A site's number counts its element's sites in the structure's order.", "Spin–orbit coupling is left out, which can move the gradients at and beside Pt. In our tests it moved some heavy elements' by next to nothing, and Bi's in Bi₂Se₃ by over half.", "We haven't compared a gradient at Pt with measurement, so the known error doesn't cover it."], "caution": "Some of these results are doubtful; see the notes after them.", "values": {"sites": {"Pd": {"Vzz_1e21_V_per_m2": null}, "Pt": {"Vzz_1e21_V_per_m2": -3.34, "asymmetry": 0.34, "Vzz_axis": "at 68° to its shortest bond (to Zn)"}, "Zn1": {"Vzz_1e21_V_per_m2": -4.61, "asymmetry": 0.75, "isotope": "67Zn", "quadrupole_coupling_size_MHz": 13.6, "highest_NQR_line_MHz": 3.75}, "Zn2": {"Vzz_1e21_V_per_m2": 4.37, "asymmetry": 0.72, "isotope": "67Zn", "quadrupole_coupling_size_MHz": 12.9, "highest_NQR_line_MHz": 3.57}, "Zn3": {"Vzz_1e21_V_per_m2": 3.95, "asymmetry": 0.98, "isotope": "67Zn", "quadrupole_coupling_size_MHz": 11.6, "highest_NQR_line_MHz": 3.09}}}, "structure": {"cell": {"a": 12.391, "b": 8.927, "c": 4.623, "beta": 98.98}, "sites": [["Pd", "8f", 0.1682, 0.124, 0.0815], ["Pt", "4e", 0, 0.3724, 0.25], ["Zn", "8f", 0.0565, 0.1239, 0.5254], ["Zn", "8f", 0.1105, 0.375, 0.8067], ["Zn", "8f", 0.2219, 0.3742, 0.3596]], "relaxed_in": "r²SCAN", "starting_structure": "a calculated one from the Alexandria database"}, "ground_state": {"method": "r²SCAN", "program": "dft", "energy_above_hull_meV_per_atom": 13, "magnetic_order": "none"}, "notes_on_the_results": {"notes": ["In 10²¹ V/m², Vzz comes out as +0.67 (asymmetry 0.34) at Pd. That isn't given as a value, since it changes much with the k-points.", "At Pt, a coarser mesh of k-points changes the gradient by 17%.", "By Löwdin's projections in the DFT code, Pt's d orbitals hold 9.37 electrons, and dxy + dx²−y² − (dxz + dyz)/2 − dz² is 0.00, with z along the axis of Vzz. These counts move charge from anions to cations, so they compare only between sites with like neighbours, and to about 0.03 electron. A positive imbalance makes Vzz more positive, but uneven p orbitals, which aren't counted, often outweigh it.", "The gradient at Pt is what is left of large parts that cancel.", "At Zn1, Zn2 and Zn3, a coarser mesh of k-points may change the gradient by up to a quarter, or by 0.04 × 10²¹ V/m² where it is small.", "Where the asymmetry is near 1, Vzz's sign and axis say little."]}, "run_times": {"this_property": ["r²SCAN single point with electric field gradients (18 atoms, 840 k-points): 34 s on 16 vCPUs (Intel Xeon).", "r²SCAN single point with electric field gradients on a coarser k-mesh as a check (18 atoms, 384 k-points): 92 s on 4 vCPUs (Intel Xeon).", "r²SCAN single point (18 atoms, 384 k-points): 36 s on 16 vCPUs (AMD EPYC).", "Together these used 25 vCPU-minutes."]}}